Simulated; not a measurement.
{"formula": "Sc5Sb4As", "space_group": "I4/mmm", "property": "electric field gradients and quadrupole couplings", "method": {"name": "r²SCAN", "program": "dft", "known_error": "In our tests on 74 crystals, 83 quadrupole couplings of various elements lay typically 10% from the measured ones, and within 25% four times in five, though small ones can be far off."}, "notes": ["The gradients are for atoms at rest. Vzz is the tensor's principal value of largest size. A coupling is the size of eQVzz/h, for the isotope's tabulated quadrupole moment Q (Stone, IAEA, INDC(NDS)-0833, 2021). A site's number counts its element's sites in the structure's order.", "Spin–orbit coupling is left out, which can move the gradients at and beside Sb. In our tests it moved some heavy elements' by next to nothing, and Bi's in Bi₂Se₃ by over half."], "values": {"sites": {"Sc1": {"Vzz_1e21_V_per_m2": -1.92, "asymmetry": 0.0, "isotope": "45Sc", "quadrupole_coupling_size_MHz": 10.2, "highest_NQR_line_MHz": 2.18}, "Sc2": {"Vzz_1e21_V_per_m2": 0.63, "asymmetry": 0.0, "isotope": "45Sc", "quadrupole_coupling_size_MHz": 3.38, "highest_NQR_line_MHz": 0.723}, "Sc3": {"Vzz_1e21_V_per_m2": -0.1, "asymmetry": 0.0, "isotope": "45Sc", "quadrupole_coupling_size_MHz": 0.555, "highest_NQR_line_MHz": 0.119}, "Sb1": {"Vzz_1e21_V_per_m2": -0.72, "asymmetry": 0.0, "isotope": "121Sb", "quadrupole_coupling_size_MHz": 9.46, "highest_NQR_line_MHz": 2.84}, "Sb2": {"Vzz_1e21_V_per_m2": 2.79, "asymmetry": 0.0, "isotope": "121Sb", "quadrupole_coupling_size_MHz": 36.6, "highest_NQR_line_MHz": 11.0}, "As": {"Vzz_1e21_V_per_m2": -4.94, "asymmetry": 0.0, "Vzz_axis": "along c (towards a neighbouring Sc)", "isotope": "75As", "quadrupole_coupling_size_MHz": 37.1, "highest_NQR_line_MHz": 18.6}}}, "structure": {"cell": {"a": 4.11, "c": 28.991}, "sites": [["Sc", "2a", 0, 0, 0], ["Sc", "4e", 0, 0, 0.2006], ["Sc", "4e", 0, 0, 0.4063], ["Sb", "4e", 0, 0, 0.0993], ["Sb", "4e", 0, 0, 0.3023], ["As", "2b", 0, 0, 0.5]], "relaxed_in": "r²SCAN", "starting_structure": "a calculated one from the Alexandria database"}, "ground_state": {"method": "r²SCAN", "program": "dft", "energy_above_hull_meV_per_atom": 26, "magnetic_order": "none"}, "notes_on_the_results": {"notes": ["By Löwdin's projections, As's p orbital along the axis of Vzz holds 1.40 electrons, and the two across it 1.39 each on average. These counts move charge from anions to cations, so they compare only between sites with like neighbours, and to about 0.03 electron. In our tests an imbalance of under 0.2 electron followed the gradient poorly.", "At Sc1, Sc2, Sc3, Sb1 and Sb2, a coarser mesh of k-points may change the gradient by up to a quarter, or by 0.04 × 10²¹ V/m² where it is small."]}, "run_times": {"this_property": ["r²SCAN single point with electric field gradients, 2 runs (10 atoms): 13 s (1,024 k-points) and 15 s (1,600 k-points) on 16 vCPUs (AMD EPYC).", "r²SCAN single point (10 atoms, 400 k-points): 24 s on 4 vCPUs (AMD EPYC).", "Together these used 9.1 vCPU-minutes."]}}